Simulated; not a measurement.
{"formula": "ScCuGa", "space_group": "P6_3/mmc", "property": "relaxed structure and formation energy", "method": {"name": "r²SCAN", "program": "dft", "known_error": "On alloys and other crystals with few anions or none in our tests, it missed measured formation enthalpies by 0.05 eV per atom and volumes by 1.5% on average. Its competing phases and elements may have used any of our builds. Put on one zero, their energies agreed within 0.13 meV per atom in nine of ten, but about one magnetic run in fifty ended in another state."}, "notes": ["A learned potential took the relaxation's first steps, and DFT finished it. No distortion of lower symmetry was looked for, except any that an order of spins or orbitals brings, so the crystal may be unstable against one.", "The hull is built from a list of measured and predicted phases of these elements, in the same method. Most of those were relaxed by a learned potential and then loosely by DFT, which in a few left the potential's cell as it was.", "In our tests the cohesive energies of 22 transition metals missed by 0.4 eV per atom on average, and a compound carries its elements' errors in proportion.", "The states at the Fermi level are averaged over about 0.1 eV.", "The formation energy is relative to hcp Sc (ferromagnetic in r²SCAN, unlike the real metal; the moments lower that metal by about 40 meV per Sc atom), fcc Cu and α-Ga."], "structure": {"cell": {"a": 4.219, "c": 6.369}, "sites": [["Sc", "2a", 0, 0, 0], ["Cu", "2c", "1/3", "2/3", 0.25], ["Ga", "2d", "1/3", "2/3", 0.75]], "relaxed_in": "r²SCAN", "before_relaxation": {"source": "a calculated one from the Alexandria database", "space_group": "P6_3/mmc", "cell": {"a": 4.274, "c": 6.34}, "sites": [["Sc", "2a", 0, 0, 0], ["Cu", "2c", "1/3", "2/3", 0.25], ["Ga", "2d", "1/3", "2/3", 0.75]]}}, "values": {"formation_energy_eV_per_atom": -0.541, "energy_above_hull_meV_per_atom": 20, "cohesive_energy_eV_per_atom": 4.13, "band_gap_eV": 0.0, "states_at_fermi_level_per_eV_per_atom": 0.45, "unenhanced_sommerfeld_coefficient_mJ_per_K2_per_mol_of_atoms": 1.07, "density_g_per_cm3": 6.03, "volume_Å3_per_atom": 16.36, "magnetic_order": "none", "dimensions_of_bonding": 3, "is_polar": false, "nearest_neighbours_Å": {"Cu–Ga": 2.44, "Sc–Cu": 2.91}, "neighbours": {"Sc": "6 Cu at 2.91 Å, 6 Ga at 2.91 Å and 2 Sc at 3.18 Å", "Cu": "3 Ga at 2.44 Å and 6 Sc at 2.91 Å", "Ga": "3 Cu at 2.44 Å and 6 Sc at 2.91 Å"}, "lowest_mixture_of_other_formulas": [{"formula": "Sc3Cu2Ga3", "space_group": "Cmcm", "share_of_atoms": 0.533, "formation_energy_eV_per_atom": -0.574, "structure_is_from": "Alexandria"}, {"formula": "Sc2CuGa3", "space_group": "P3m1", "share_of_atoms": 0.267, "formation_energy_eV_per_atom": -0.629, "structure_is_by_analogy": true}, {"formula": "Sc2Cu7", "space_group": "C2/m", "share_of_atoms": 0.2, "formation_energy_eV_per_atom": -0.219, "structure_is_from": "our own calculations"}], "energy_above_that_mixture_meV_per_atom": -23}, "notes_on_the_results": {"notes": ["The crystal lies 20 meV per atom above another structure of this formula, one from Alexandria in space group Imm2. That structure has a formation energy of −0.561 eV per atom and 16.4 Å³ per atom, and is listed with 18 atoms in its primitive cell. On its own mesh of k-points, that structure's gap is zero in r²SCAN.", "No lower state came from starting with parallel or opposed spins."]}, "run_times": {"relaxation_and_ground_state": ["The learned potential PET-MAD, first guess at the structure, which DFT may not use (6 atoms): 10 s on 4 vCPUs (AMD EPYC).", "r²SCAN single point, 9 runs: from 4 s (6 atoms, 486 k-points, light settings) to 15 s (12 atoms, 243 k-points, spin-polarised, light settings) on 4 vCPUs, summing to 76 s.", "r²SCAN single point, 3 runs (12 atoms, 300 k-points, spin-polarised, light settings): 10 to 16 s each on 16 vCPUs, summing to 36 s.", "r²SCAN relaxation (6 atoms, 486 k-points, 5 steps): 13 s on 4 vCPUs (Intel Xeon).", "r²SCAN single point with band energies (6 atoms, 600 k-points, bands at 198 k-points): 15 s on 4 vCPUs (Intel Xeon).", "Together these used 17 vCPU-minutes."]}}